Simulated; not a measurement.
{"reaction": "[Ti(OH)₄(H₂O)₂] + C₃H₆O₃ ⇌ [Ti(C₃H₄O₃)(OH)₂(H₂O)₂] + 2 H₂O", "what": "Exchange of hydroxide, oxide or water for C₃H₆O₃, to give Ti(IV) with 1 × L-lactate, at a net charge of 0", "ligand": {"name": "L-lactate", "as_a_neutral_molecule": "C₃H₆O₃", "SMILES_without_its_movable_protons,_and_with_its_donors_numbered": "[O-:1][C@@H](C)C([O-:2])=[O:3]"}, "about": "An equilibrium in water at 25 °C and infinite dilution, of the sort that decides what wet etches, cleans and polishes dissolve and keep in solution. A complex here has one central atom, and is given in its lowest form found, with whatever number of bound waters that has. Ions and ligands are crossed to fill series, so many of these species would really precipitate, polymerise or react further, or form too slowly to be seen, and none of that is considered.", "series": ["Exchange of hydroxide, oxide or water for C₃H₆O₃, to give M(IV) with 1 × L-lactate, at a net charge of 0", "Exchange of hydroxide, oxide or water for L, with a charge of 0, to give Ti(IV) with 1 × L, at a net charge of 0", "Exchange of hydroxide, oxide or water for C₃H₆O₃, to give Ti(IV) with n × L-lactate, at a net charge of 0", "Exchange of hydroxide, oxide or water for C₃H₆O₃, to give Ti(IV) with 1 × L-lactate, at a net charge of q"], "method": {"solvent": "There are two models of the water, both inside a continuum. The fuller one gives each solute 12 explicit outer waters, beyond any that are bound to its centre. The other has no outer waters. The continuum has no hydrogen bonds, and hydrates small or highly charged ions too weakly, so without outer waters a reaction that neutralises charge is often too favourable by many powers of ten.", "structures": "The learned potential OrbMol-v2, with a cheap continuum and corrections from DFT, searched the number of bound waters, the donors, the protons' places, the shape and the conformation. The lowest forms were then relaxed in B3LYP-D4 by PySCF, in C-PCM water with SMD's radii, with def2-SVP on H to F, def2-TZVP on heavier atoms (less the main groups' f functions), and diffuse functions on N, chalcogens and halogens. They were ranked by their free energy in ωB97M-V, the main method, less 8 kJ/mol for each bound water, which is our estimate of its gain from outer waters. The lowest was given outer waters, as were any close second and any likely form with one or two more bound waters, which may last only among outer ones. The lowest of those was then taken, by that method and the potential's vibrations, or by DFT's own where those were in doubt. It's used in every method. The model with no outer waters uses the form from which that cluster was begun, which needn't be its own lowest. Except under its clusters, a species is described below as it is with no outer waters.", "outer_waters": "The learned potential searched about 250 arrangements of the outer waters on that form, and B3LYP-D4 relaxed the whole of the likeliest cluster in which the solute keeps its protons and ligands. Its vibrations are from one-sided differences of DFT's forces, less the potential's estimate of their anharmonic error. A solute X has the chemical potential of X(H₂O)₁₂, less that of (H₂O)₁₂ at a twelfth of the liquid's concentration. One minimum so stands for the liquid's many arrangements. Bound waters may come off as it relaxes, which leaves more than 12 outer ones, and those further ones are subtracted at water's own chemical potential. The solute's conformation isn't searched again among the waters, so it may keep an inner hydrogen bond that they would really open. A free ligand, or an ion with only water's ligands, usually has the mean of two or three independent searches. Any CCSD(T) value with outer waters is ωB97M-V's, plus what CCSD(T) changes in the reaction without them, in which each proton is for this counted as H₃O⁺ less H₂O. There is none if a species has another form among the waters.", "free_energies": "All methods share the terms for nuclear motion: a rigid rotor with B3LYP-D4's unscaled harmonic vibrations, from differences of its forces, with Grimme's free-rotor entropy for modes under about 100 cm⁻¹. Small imaginary wavenumbers, which waters' nearly free turns often give, count as real. The terms include the spin's multiplicity and the symmetry number, which for a complex and its clusters is that of its donors on the nearest ideal polyhedron, halved if it's chiral and its ligand isn't. A linear complex has the whole molecule's, if that is larger. Other forms, conformers and orbital degeneracy aren't counted. Solutes are at 1 mol/L, and water is the pure liquid.", "stand_ins": "So it searched again, with a closed-shell element standing in for the centre, for the outer waters of [Ti(OH)₄(H₂O)₂], and for the outer waters of [Ti(C₃H₄O₃)(OH)₂(H₂O)₂]. DFT relaxed both results with the real element, and the second was taken if it was clearly lower or a new form.", "energies": "Final energies are single points by PySCF, in the def2-TZVPD basis with density fitting, in SMD's continuum of water at 25 °C, with SMD18's radii for Br and I and at least 2 Å for each metal. Elements past Kr have def2's scalar-relativistic core potentials, and there is no other relativity, no spin–orbit coupling and no counterpoise correction. The second continuum is C-PCM, with 1.2 times the van der Waals radii (1.32 Å for H, and at least 2.4 Å for metals) and no surface tensions. The values in a vacuum are on the same structures. There most ions with two or more negative charges don't bind their last electrons, which only the basis holds in. CCSD(T) is a composite estimate of its basis limit in a vacuum, with ωB97M-V's solvation energy added: Hartree–Fock in quadruple zeta, MP2's correlation extrapolated from triple and quadruple zeta (both by PySCF), and Psi4's DLPNO-CCSD(T) less its local MP2 in triple zeta, with its normal cut-offs, but for a tight one on pairs and looser ones on triples. The bases are jun-cc-pV(n+d)Z for H, B to F and Al to Cl, cc-pwCVnZ for the d block, and aug-cc-pwCVnZ less its highest diffuse shell for the heavier p block, with core potentials from Cu on. The d block's outer cores and the heavier p block's d shells are correlated, and other cores are frozen. On 14 small reactions of ours, the local approximation was 0.014 eV (0.6% of their mean size) from canonical CCSD(T) on average, and at most 0.04 eV (3%), and bound every complex a little too weakly. The local approximation can err more for a metal's oxo ions than for other species. On seven such reactions it was within 0.04 eV of canonical CCSD(T) for four, and off by 1.0, 2.2 and 2.3 powers of ten for the rest, the last being for HMnO₄'s pKa with no outer waters, which it puts at −2.0 against the canonical −4.3 (about 50% off).", "water": "With outer waters, a water molecule's chemical potential is the step from (H₂O)₁₂ to (H₂O)₁₃, by the means of about 16 searches of each. Without them, it's that of one molecule in the continuum, at 55.34 mol/L.", "properties": "Charges, spins and Wiberg's bond orders are of ωB97M-V's orbitals in SMD, in intrinsic atomic orbitals that are built on the free atoms' Hartree–Fock orbitals. The frontier levels are that calculation's too, where the lowest empty one is often a diffuse state, and the dipole is about the centre of mass.", "tests": "Of 464 species that were searched again with twice the starts, 13 came out over 14 kJ/mol lower with outer waters, which is 2.5 powers of ten in a constant, and 13 as much higher. The largest fall was 25 kJ/mol. Of 925 searches of outer waters on ions that had several, 1 ended over 25 kJ/mol above their middle one, or the lower of two. Such a stray is left out, but wouldn't be noticed in a complex with a ligand, which nearly always has only one. In 189 reactions with no outer waters, ωB97M-V/def2-QZVPPD was 2.9 kJ/mol from the main method on average (4.2% of their free energies' mean size). In 189 reactions with no outer waters, ωB97M-V by Psi4 was 0.9 kJ/mol from the main method on average (1.3% of their free energies' mean size).", "runs": "The runs below include those on rival forms, whose warnings needn't apply to the forms that are used."}, "results": [{"model": "with 12 outer waters", "equation": "[Ti(OH)₄(H₂O)₂] + C₃H₆O₃ ⇌ [Ti(C₃H₄O₃)(OH)₂(H₂O)₂] + 2 H₂O", "known_error": "We found too few measured constants of this sort to check it. As a rough guide, this is the check of our binding constants. Against 553 binding constants that were measured, or follow from measured constants, ωB97M-V's values with 12 outer waters were 2.5 powers of ten off on average (50% of their mean size), with a mean error of +1.8.", "scatter": "Independent searches of one solute's outer waters scatter by about 6 kJ/mol, which here is a standard deviation of about 1.4 in the value.", "log₁₀ K of exchange": {"ωB97M-V": 14.4, "PBE0-D3(BJ)": 14.7, "r²SCAN-D4": 14.0, "CCSD(T)": 16.0}, "agreement": "The 4 methods agree in sign, and span 2.0, or 14% of ωB97M-V's value. They share the structures and the model of the water, whose errors aren't in that spread."}, {"model": "with no outer waters", "equation": "[Ti(OH)₄(H₂O)₂] + C₃H₆O₃ ⇌ [Ti(C₃H₄O₃)(OH)₂(H₂O)₂] + 2 H₂O", "known_error": "We found too few measured constants of this sort to check it. As a rough guide, this is the check of our binding constants. Against 553 binding constants that were measured, or follow from measured constants, ωB97M-V's values with no outer waters were 9.3 powers of ten off on average (185% of their mean size), with a mean error of +9.3.", "log₁₀ K of exchange": {"ωB97M-V": 8.9, "PBE0-D3(BJ)": 9.5, "r²SCAN-D4": 9.2, "LC-ωPBE-D3(BJ)": 9.8, "CCSD(T)": 10.6}, "agreement": "The 5 methods agree in sign, and span 1.7, or 19% of ωB97M-V's value. They share the structures and the model of the water, whose errors aren't in that spread.", "in_another_continuum": {"ωB97M-V in C-PCM": 7.9}}], "free_energy's_parts_kJ_per_mol": {"ωB97M-V energy in a vacuum": -9.7, "ωB97M-V SMD solvation": -36.6, "B3LYP-D4 nuclear motion, with spin and symmetry": -4.5, "total with no outer waters": -50.8, "ωB97M-V change to the model with outer waters": -31.1, "total with 12 outer waters": -81.9}, "species": [{"species": "[Ti(OH)₄(H₂O)₂]", "spin": "singlet", "coordination_number": 6, "shape": "distorted octahedral", "opposite_each_other": ["H₂O and OH", "H₂O and OH", "OH and OH"], "bonds_to_the_centre": [{"donor": "OH", "B3LYP-D4_lengths_Å": [1.843, 1.851, 1.873, 1.9], "ωB97M-V_bond_orders": [0.96, 0.92, 0.86, 0.77]}, {"donor": "H₂O", "B3LYP-D4_lengths_Å": [2.32, 2.424], "ωB97M-V_bond_orders": [0.22, 0.17]}], "ωB97M-V_charges_e": {"Ti": 1.49, "OH, on average": -0.43, "H₂O, on average": 0.12}, "most_positive_proton": {"on": "O", "ωB97M-V_charge_e": 0.427, "B3LYP-D4_bond_length_Å": 0.97}, "ωB97M-V_levels_eV": {"highest filled": -10.737, "lowest empty": 0.595}, "ωB97M-V_dipole_D": 10.85, "ωB97M-V_SMD_solvation_energy_kJ_per_mol": -156.3, "CCSD_T1_diagnostic": 0.0224, "B3LYP-D4_zero_point_energy_kJ_per_mol": 260.5, "symmetry_number": 2, "searched": {"relaxations by the learned potential": 264, "constitutions ranked by DFT": 17, "forms that DFT began to relax": 7}, "other_forms": [{"form": "[Ti(OH)₄]", "spin": "singlet", "shape": "tetrahedral", "donors": {"OH": 4}, "free_energy_above_it_with_no_outer_waters_kJ_per_mol": {"ωB97M-V": -23.2, "PBE0-D3(BJ)": -31.7, "r²SCAN-D4": -17.3, "LC-ωPBE-D3(BJ)": -33.4}}, {"form": "[Ti(OH)₄(H₂O)]", "spin": "singlet", "shape": "trigonal bipyramidal", "donors": {"OH": 4, "H₂O": 1}, "free_energy_above_it_with_no_outer_waters_kJ_per_mol": {"ωB97M-V": -15.1, "PBE0-D3(BJ)": -18.9, "r²SCAN-D4": -11.7, "LC-ωPBE-D3(BJ)": -19.8}}], "forms_compared_with_outer_waters": {"about": "Each is from its own search, and as DFT left it. Their free energies are by ωB97M-V and the learned potential's vibrations, and are unsure by about 10 kJ/mol. ", "forms": [{"form": "[Ti(OH)₄(H₂O)₂]", "spin": "singlet", "shape": "octahedral", "donors": {"OH": 4, "H₂O": 2}, "free_energy_kJ_per_mol": 0}, {"form": "[Ti(OH)₄(H₂O)]", "spin": "singlet", "shape": "trigonal bipyramidal", "donors": {"OH": 4, "H₂O": 1}, "free_energy_kJ_per_mol": 0}, {"form": "[Ti(OH)₄]", "spin": "singlet", "shape": "tetrahedral", "donors": {"OH": 4}, "free_energy_kJ_per_mol": 4}]}, "its_clusters_with_outer_waters": [{"hydrogen_bonds_given_to_the_outer_waters": 8, "hydrogen_bonds_taken_from_them": 6, "ωB97M-V_charge_on_them_e": 0.03, "B3LYP-D4_bonds_to_the_centre_Å": {"OH": [1.845, 1.846, 1.859, 1.969], "H₂O": [2.232, 2.536]}, "ωB97M-V_chemical_potential_less_that_with_no_outer_waters_kJ_per_mol": 7.1}, {"hydrogen_bonds_given_to_the_outer_waters": 6, "hydrogen_bonds_taken_from_them": 6, "ωB97M-V_charge_on_them_e": 0.01, "B3LYP-D4_bonds_to_the_centre_Å": {"OH": [1.823, 1.834, 1.872, 1.958], "H₂O": [2.372, 2.415]}, "ωB97M-V_chemical_potential_less_that_with_no_outer_waters_kJ_per_mol": -1.8}]}, {"species": "C₃H₆O₃", "spin": "singlet", "the_ligands'_movable_protons_are_on": {"alcohol O": 1, "carboxyl O": 1}, "most_positive_proton": {"on": "O", "ωB97M-V_charge_e": 0.423, "B3LYP-D4_bond_length_Å": 0.983}, "ωB97M-V_most_negative_donor's_charge_e": -0.63, "ωB97M-V_levels_eV": {"highest filled": -10.341, "lowest empty": 0.957}, "ωB97M-V_dipole_D": 5.71, "ωB97M-V_SMD_solvation_energy_kJ_per_mol": -52.0, "CCSD_T1_diagnostic": 0.0137, "B3LYP-D4_zero_point_energy_kJ_per_mol": 247.4, "symmetry_number": 1, "searched": {"relaxations by the learned potential": 132, "constitutions ranked by DFT": 1, "forms that DFT began to relax": 4}, "its_clusters_with_outer_waters": [{"hydrogen_bonds_given_to_the_outer_waters": 2, "hydrogen_bonds_taken_from_them": 3, "ωB97M-V_charge_on_them_e": 0.04, "ωB97M-V_chemical_potential_less_that_with_no_outer_waters_kJ_per_mol": 10.1}, {"hydrogen_bonds_given_to_the_outer_waters": 2, "hydrogen_bonds_taken_from_them": 3, "ωB97M-V_charge_on_them_e": 0.05, "ωB97M-V_chemical_potential_less_that_with_no_outer_waters_kJ_per_mol": 19.7}, {"hydrogen_bonds_given_to_the_outer_waters": 2, "hydrogen_bonds_taken_from_them": 3, "ωB97M-V_charge_on_them_e": 0.04, "ωB97M-V_chemical_potential_less_that_with_no_outer_waters_kJ_per_mol": 4.3}]}, {"species": "[Ti(C₃H₄O₃)(OH)₂(H₂O)₂]", "spin": "singlet", "coordination_number": 6, "shape": "distorted octahedral", "opposite_each_other": ["H₂O and OH", "H₂O and alcohol O of C₃H₄O₃", "OH and carboxyl O of C₃H₄O₃"], "bonds_to_the_centre": [{"donor": "alcohol O of C₃H₄O₃", "B3LYP-D4_lengths_Å": [1.832], "ωB97M-V_bond_orders": [0.98]}, {"donor": "carboxyl O of C₃H₄O₃", "B3LYP-D4_lengths_Å": [2.049], "ωB97M-V_bond_orders": [0.44]}, {"donor": "OH", "B3LYP-D4_lengths_Å": [1.841, 1.845], "ωB97M-V_bond_orders": [0.96, 0.95]}, {"donor": "H₂O", "B3LYP-D4_lengths_Å": [2.178, 2.243], "ωB97M-V_bond_orders": [0.29, 0.25]}], "ωB97M-V_charges_e": {"Ti": 1.47, "C₃H₄O₃": -1.04, "OH, on average": -0.38, "H₂O, on average": 0.16}, "most_positive_proton": {"on": "O", "ωB97M-V_charge_e": 0.44, "B3LYP-D4_bond_length_Å": 0.972}, "ωB97M-V_levels_eV": {"highest filled": -9.946, "lowest empty": 0.532}, "ωB97M-V_dipole_D": 13.75, "ωB97M-V_SMD_solvation_energy_kJ_per_mol": -183.3, "CCSD_T1_diagnostic": 0.0222, "B3LYP-D4_zero_point_energy_kJ_per_mol": 387.9, "symmetry_number": 1, "searched": {"relaxations by the learned potential": 176, "constitutions ranked by DFT": 32, "forms that DFT began to relax": 9}, "other_forms": [{"form": "[Ti(C₃H₄O₃)(OH)₂(H₂O)]", "spin": "singlet", "shape": "trigonal bipyramidal", "donors": {"alcohol O of C₃H₄O₃": 1, "carboxyl O of C₃H₄O₃": 1, "OH": 2, "H₂O": 1}, "free_energy_above_it_with_no_outer_waters_kJ_per_mol": {"ωB97M-V": 7.3, "PBE0-D3(BJ)": 1.9, "r²SCAN-D4": 8.6, "LC-ωPBE-D3(BJ)": 2.5}}, {"form": "[Ti(C₃H₅O₃)(OH)₃]", "spin": "singlet", "shape": "trigonal bipyramidal", "donors": {"alcohol OH of C₃H₅O₃": 1, "carboxyl O of C₃H₅O₃": 1, "OH": 3}, "the_ligands'_movable_protons_are_on": {"alcohol O, bound to the centre": 1}, "free_energy_above_it_with_no_outer_waters_kJ_per_mol": {"ωB97M-V": 9.5, "PBE0-D3(BJ)": 6.0, "r²SCAN-D4": 14.6, "LC-ωPBE-D3(BJ)": 4.2}}], "B3LYP-D4_harmonic_wavenumbers_cm⁻¹": "39 64 68 107 122 150 162 178 189 200 230 238 248 256 270 277 284 306 346 386 407 431 456 532 544 563 588 602 646 654 665 699 772 868 939 1056 1116 1118 1289 1319 1347 1375 1436 1445 1576 1580 1668 3026 3038 3130 3136 3739 3750 3784 3803 3812 3827", "B3LYP-D4_atoms_Å": "Ti 0.000 0.000 0.000; O -1.582 0.732 0.562; C -1.797 2.126 0.648; C -2.247 2.538 2.047; C -0.493 2.823 0.225; O 0.459 1.996 -0.079; O -0.390 4.050 0.181; H -2.570 2.417 -0.088; H -1.477 2.286 2.792; H -2.435 3.621 2.081; H -3.180 2.015 2.306; O -0.415 -0.270 -1.773; O -0.087 -1.734 0.623; O 2.096 -0.133 -0.577; O 0.938 0.358 2.005; H 0.213 -0.722 -2.359; H 0.057 -2.030 1.535; H 2.585 0.707 -0.571; H 2.639 -0.760 -0.070; H 1.545 -0.319 2.346; H 1.417 1.201 2.068", "its_clusters_with_outer_waters": [{"hydrogen_bonds_given_to_the_outer_waters": 5, "hydrogen_bonds_taken_from_them": 5, "ωB97M-V_charge_on_them_e": 0.15, "B3LYP-D4_bonds_to_the_centre_Å": {"alcohol O of C₃H₄O₃": [1.844], "carboxyl O of C₃H₄O₃": [2.086], "OH": [1.843, 1.869], "H₂O": [2.122, 2.148]}, "ωB97M-V_chemical_potential_less_that_with_no_outer_waters_kJ_per_mol": -35.2}], "the_first_cluster's_B3LYP-D4_atoms_Å": "Ti 0.000 0.000 0.000; O -1.542 0.912 0.438; C -1.634 2.316 0.508; C -2.079 2.786 1.891; C -0.264 2.884 0.129; O 0.638 1.985 -0.066; O -0.068 4.106 0.024; H -2.353 2.674 -0.252; H -1.352 2.475 2.657; H -2.171 3.882 1.910; H -3.060 2.350 2.132; O -0.295 -0.172 -1.811; O -0.428 -1.765 0.445; O 2.070 -0.297 -0.360; O 0.723 0.094 2.020; H 0.206 -0.818 -2.359; H -0.367 -2.104 1.351; H 2.416 -0.074 -1.263; H 2.399 -1.220 -0.162; H 1.303 -0.659 2.314; H 1.135 0.938 2.350; O 2.174 -2.073 2.687; H 2.491 -2.406 1.813; H 2.977 -1.907 3.204; O 3.194 2.820 -0.715; H 2.335 2.389 -0.496; H 3.805 2.097 -0.919; O 2.387 4.465 1.407; H 1.528 4.519 0.938; H 2.948 3.990 0.760; O 1.463 4.246 -2.421; H 2.263 3.857 -2.008; H 0.872 4.364 -1.650; O 1.185 -1.839 -3.542; H 1.989 -1.308 -3.359; H 0.780 -1.382 -4.315; O 2.843 -2.801 0.129; H 2.157 -3.235 -0.436; H 3.723 -3.032 -0.252; O 1.747 2.351 3.073; H 2.535 2.172 3.608; H 1.999 3.111 2.489; O 0.135 -0.115 -5.469; H 0.659 -0.028 -6.279; H 0.364 0.675 -4.932; O 0.790 1.766 -3.494; H 0.931 2.680 -3.149; H 0.303 1.272 -2.796; O 2.943 0.219 -2.860; H 2.288 0.890 -3.182; H 3.824 0.576 -3.044; O 0.660 -3.569 -1.353; H 0.779 -3.037 -2.167; H 0.169 -2.970 -0.743; O 5.322 -3.410 -0.912; H 5.946 -2.677 -0.789; H 5.285 -3.537 -1.873"}], "run_times": ["a search by a learned potential (OrbMol-v2, with a cheap continuum), with single points by B3LYP-D4 in C-PCM water in PySCF, 3 runs (3 to 18 atoms): 18 to 147 s each on 8 vCPUs (AMD EPYC).", "relaxation of the likeliest forms by B3LYP-D4 in C-PCM water, in PySCF, 3 runs (15 to 24 atoms): 50 to 746 s each on 8 vCPUs (AMD EPYC, Intel Xeon).", "a search by a learned potential (OrbMol-v2, with a cheap continuum), with single points and forces by B3LYP-D4 in C-PCM water in PySCF, 2 runs (18 to 27 atoms): 146 to 1,033 s each on 8 vCPUs (AMD EPYC, Intel Xeon).", "relaxation of the likeliest forms by B3LYP-D4 in C-PCM water, in PySCF, 2 runs (3 to 12 atoms): 17 to 184 s each on 4 vCPUs (AMD EPYC).", "vibrations by B3LYP-D4 in C-PCM water, in PySCF, 4 runs (3 to 12 atoms): 5 to 366 s each on 4 vCPUs (AMD EPYC).", "def2-TZVPD single points in PySCF, in four functionals in SMD water, and in ωB97M-V also in C-PCM and a vacuum, 14 runs (3 to 21 atoms): 11 to 799 s each on 4 vCPUs (AMD EPYC).", "vibrations by B3LYP-D4 in C-PCM water, in PySCF, 4 runs (15 to 21 atoms): 216 to 480 s each on 16 vCPUs (AMD EPYC, Intel Xeon).", "a search for forms with more bound waters by a learned potential (OrbMol-v2, with a cheap continuum), with single points by B3LYP-D4 in C-PCM water in PySCF, 2 runs (18 to 24 atoms): 66 to 92 s each on 8 vCPUs (AMD EPYC, Intel Xeon).", "a search of outer waters by a learned potential (OrbMol-v2, with a cheap continuum), 12 runs (45 to 57 atoms): 400 to 1,106 s each on 32 vCPUs (AMD EPYC, Intel Xeon).", "relaxation with outer waters by B3LYP-D4 in C-PCM water, in PySCF, 21 runs (45 to 57 atoms): 397 to 1,359 s each on 16 vCPUs (AMD EPYC, Intel Xeon).", "a search of outer waters by a learned potential (OrbMol-v2, with a cheap continuum), with a closed-shell stand-in for the centre, 9 runs (45 to 57 atoms): 612 to 1,769 s each on 32 vCPUs (AMD EPYC, Intel Xeon).", "def2-TZVPD single points in PySCF, in three functionals in SMD water, 11 runs (45 to 51 atoms): 724 to 1,201 s each on 16 vCPUs (AMD EPYC).", "vibrations with outer waters by B3LYP-D4 in C-PCM water, in PySCF, 10 runs (48 to 57 atoms): 1,324 to 2,315 s each on 32 vCPUs (AMD EPYC, Intel Xeon).", "def2-TZVPD single points in PySCF, in three functionals in SMD water (57 atoms): 948 s on 32 vCPUs (AMD EPYC)."]}